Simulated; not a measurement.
{"material": "amorphous SiO₂/largely crystalline HfO₂ with an oxide layer of 75% W and 25% Y", "family": "dipole layers between amorphous silica and largely crystalline hafnia", "design": {"dopant": "Y", "codopant": "W", "share": 75}, "added_cations_1e14_per_cm2": {"W": 5.44, "Y": 1.81}, "method": "Learned potentials made this structure. NEP89 quenched the two films, and PET-MAD relaxed them, and then, with every mass set to 25 u, melted the middle of the stack at 5000 K, held it at 3200 K for 4.5 ps, cooled it to 1400 K in 9 ps and then to 100 K, and relaxed it. r²SCAN at 500 eV (PAW, Γ point, dipole correction) then relaxed it for up to 12 steps, towards 0.12 eV/Å. Atoms tagged 0 stayed where the potentials put them, and those tagged 2 moved as one body. The undoped stacks' and crystalline oxides' values were calculated beforehand in the DFT code, with the same PAW files. A threshold shift is the vacuum step of a blank, which is the same stack with a layer of HfO₂, less this stack's.", "check_against_measurements": "This method missed its check: for six elements, differences between mean shifts were 0.32 V off, where 0.25 was allowed and predicting no change gives 0.44. That supports a large change's direction, and not its size. The other quantities are unchecked. No measured shift was compared for W. Measured with Y alone, in other stacks: −0.14 V for 0.1 nm of its oxide, and −0.22 V for 0.7 nm (Zheng et al., IEEE Transactions on Electron Devices, 2022).", "limits": "There is no silicon channel, gate metal or fixed charge, and the layer was put at the interface by hand. The potentials have no explicit long-range electrostatics. PET-MAD's energies favour large dipoles more than r²SCAN's do, so it probably exaggerates differences between layers. The slab's free faces can set its gap. The melt's height is fixed by an assumed volume for each oxide, which the added thickness mostly repeats.", "note": "This is one small glass. Its step scatters from glass to glass by 0.6 to 1.2 V, depending on the layer, so only the mean of many is a prediction. A state's shares are as the DFT code divides it among the atoms, and another division would give other shares.", "zero_of_the_shifts": "The blank only adds HfO₂ to HfO₂, which should shift nothing, yet its vacuum step lies 0.26 ± 0.05 V from that of the stack with no layer, for an unknown cause. So the zero of these shifts is unsure by about that much, and those from the blank were mostly more negative than the measured ones. This layer's mean shift is negative from the blank and positive from the stack with no layer, so the calculation doesn't show which way it moves a threshold.", "threshold_shift_of_all_cells_V": {"mean": -0.235, "standard_error": 0.076, "cells": 127, "mean_from_the_stack_with_no_layer": 0.027}, "r2SCAN": {"vacuum_step_hafnia_less_silica_eV": -2.611, "slab_gap_eV": 2.344, "highest_filled_state_shares": {"O": 0.96, "Si": 0.03, "Hf": 0.0, "W": 0.0, "Y": 0.01}, "lowest_empty_state_shares": {"O": 0.39, "Si": 0.0, "Hf": 0.08, "W": 0.53, "Y": 0.0}, "threshold_shift_V": 0.934, "largest_force_left_eV_per_angstrom": 0.113, "dopants": {"W": {"effective_coordination_number": 4.37, "oxygen_bond_angstrom": 1.822, "share_of_its_oxygens_on_Si": 0.14, "share_of_its_oxygens_on_Hf": 0.68}, "Y": {"effective_coordination_number": 5.61, "oxygen_bond_angstrom": 2.244, "share_of_its_oxygens_on_Si": 0.25, "share_of_its_oxygens_on_Hf": 0.5}}, "Si_O_Si_bridges": 43, "oxygens_on_one_Si": 10, "O_O_bonds": 0}, "structure_from_the_learned_potentials": {"cell_angstrom": [10.5, 10.5, 30.0], "elements": "O O O O Si O O Si Si Si O O Si O O O O Si Si O O O O O Si Si O Si O O O O O Si Si Si O Si Si Si Si O O O O O O Si O O O O O O O O O O Si Si Si O O Si O O Si O O O Si O O O Hf O O Hf O O O Hf O O Hf O Hf Hf O O O O Hf Hf Hf O O O Hf Hf O O O O O O O Hf Hf Hf Hf O O Hf Hf O O O O Hf O O Hf Hf O Hf O Hf O O O Hf O O O O O O Hf O O O O O O W O O W O O Y O O W O O O O O O O O W O O Y W O W O O O", "tags": "01001011111001110110111010011010100000000111001001101010000100000110111021211212122221222112111221122222221111111222111112112112121212122222121111111111111111111111111111111", "positions_angstrom": [[6.782, 2.084, 7.338], [9.945, 8.566, 10.347], [2.41, 1.189, 8.135], [6.141, 0.869, 5.098], [2.263, 9.259, 13.547], [6.708, 7.78, 6.367], [5.41, 6.948, 12.126], [9.885, 9.785, 14.266], [10.257, 4.973, 9.624], [6.32, 8.334, 11.725], [9.29, 2.875, 15.953], [4.824, 8.987, 5.219], [7.979, 6.825, 6.785], [5.393, 1.585, 12.176], [5.051, 5.791, 9.863], [0.991, 9.663, 14.564], [10.348, 5.186, 8.02], [2.33, 0.329, 9.589], [8.77, 7.563, 9.763], [9.706, 1.882, 7.741], [1.005, 0.276, 10.588], [6.595, 8.648, 13.289], [9.191, 6.061, 10.17], [5.014, 4.557, 7.535], [5.134, 0.614, 10.925], [10.426, 5.354, 6.405], [1.465, 5.712, 5.953], [8.817, 2.481, 10.778], [2.301, 9.295, 9.046], [2.702, 5.34, 8.231], [9.824, 3.486, 10.039], [10.083, 3.88, 5.848], [7.331, 3.166, 10.743], [9.359, 0.531, 8.575], [7.016, 2.098, 5.725], [4.957, 0.007, 5.826], [5.346, 5.989, 5.277], [6.513, 0.741, 8.195], [1.21, 9.049, 7.859], [5.143, 7.518, 5.886], [9.977, 2.309, 6.194], [7.437, 7.948, 10.629], [9.755, 9.902, 12.635], [0.309, 0.915, 16.952], [9.336, 6.486, 5.909], [7.905, 10.429, 8.214], [3.564, 0.755, 10.508], [2.366, 6.455, 7.104], [0.948, 1.643, 5.859], [5.414, 9.515, 11.119], [6.017, 1.079, 9.662], [7.331, 5.355, 6.974], [1.511, 8.736, 12.167], [8.602, 1.874, 5.385], [3.506, 3.78, 9.876], [1.222, 7.476, 7.649], [6.362, 3.542, 5.325], [3.753, 7.246, 6.75], [2.174, 0.802, 6.539], [4.823, 5.549, 11.476], [5.979, 4.816, 6.255], [10.334, 9.829, 8.134], [5.356, 10.391, 7.424], [4.13, 4.898, 8.852], [1.809, 9.721, 6.511], [3.339, 8.113, 14.027], [2.39, 4.329, 11.002], [3.577, 0.885, 5.719], [9.095, 1.032, 10.095], [6.303, 3.278, 16.609], [0.292, 9.504, 11.403], [8.545, 7.534, 8.104], [7.692, 5.596, 23.075], [5.645, 3.957, 20.351], [2.44, 6.715, 23.372], [2.44, 3.888, 20.265], [0.979, 6.467, 19.098], [9.442, 1.464, 23.373], [9.599, 9.022, 20.454], [7.69, 8.122, 22.883], [5.15, 8.64, 16.005], [4.19, 4.132, 24.472], [4.182, 2.875, 22.889], [5.94, 8.088, 24.835], [2.44, 1.466, 23.373], [8.091, 1.812, 18.303], [5.942, 6.714, 23.367], [4.189, 9.381, 24.47], [2.443, 5.281, 24.902], [6.862, 2.231, 14.282], [9.207, 6.364, 17.396], [0.687, 8.122, 22.886], [7.597, 8.732, 20.845], [7.535, 2.143, 20.204], [3.961, 4.693, 21.136], [5.943, 5.28, 24.895], [0.688, 2.872, 22.891], [5.571, 9.282, 20.986], [5.219, 7.566, 14.305], [5.941, 1.464, 23.372], [9.441, 2.836, 24.843], [2.438, 8.088, 24.841], [5.94, 0.028, 24.898], [2.441, 0.03, 24.899], [4.19, 0.349, 23.08], [7.69, 2.872, 22.888], [3.934, 0.603, 18.845], [9.505, 5.755, 19.417], [4.215, 7.81, 20.549], [0.753, 2.595, 20.744], [4.165, 0.391, 20.796], [5.067, 5.625, 14.952], [3.162, 10.284, 16.583], [0.69, 9.377, 24.47], [7.691, 9.376, 24.468], [9.441, 0.027, 24.9], [1.018, 9.228, 18.667], [2.759, 9.205, 20.715], [0.052, 4.023, 19.448], [7.662, 1.678, 16.024], [1.918, 2.604, 17.782], [7.691, 0.347, 23.081], [1.869, 4.676, 18.385], [1.934, 0.472, 18.128], [9.44, 8.085, 24.838], [0.914, 8.127, 20.41], [0.773, 4.526, 16.725], [7.692, 4.13, 24.468], [7.564, 7.07, 19.542], [9.44, 5.279, 24.897], [6.084, 0.463, 16.916], [0.691, 4.129, 24.474], [2.546, 1.509, 21.323], [5.939, 2.84, 24.84], [7.876, 4.454, 19.688], [0.691, 0.346, 23.08], [0.693, 5.594, 23.081], [2.439, 2.839, 24.845], [9.442, 6.713, 23.368], [4.182, 8.124, 22.886], [9.307, 1.998, 21.178], [4.19, 5.598, 23.08], [7.656, 0.048, 20.074], [9.731, 6.614, 21.161], [3.615, 4.7, 17.322], [6.346, 5.57, 19.488], [7.713, 4.636, 13.324], [1.422, 2.456, 14.819], [0.57, 2.711, 16.292], [4.673, 8.564, 18.622], [4.067, 3.105, 15.115], [3.374, 2.122, 13.182], [3.08, 0.101, 13.333], [2.011, 3.118, 11.935], [8.531, 7.63, 16.311], [5.805, 1.502, 21.216], [8.231, 9.003, 17.377], [1.17, 5.171, 10.359], [5.817, 6.584, 21.272], [0.65, 1.069, 19.592], [8.874, 0.262, 15.085], [4.324, 5.918, 19.533], [5.432, 4.237, 12.204], [4.751, 9.813, 17.274], [7.059, 7.067, 15.593], [3.244, 5.499, 11.804], [9.426, 10.469, 18.696], [4.895, 4.266, 16.119], [9.47, 8.234, 14.876], [7.051, 3.202, 12.687], [2.659, 6.595, 21.294], [6.125, 5.535, 17.777], [8.78, 2.317, 12.404]]}, "structure_after_r2SCAN": {"cell_angstrom": [10.5, 10.5, 30.0], "elements": "O O O O Si O O Si Si Si O O Si O O O O Si Si O O O O O Si Si O Si O O O O O Si Si Si O Si Si Si Si O O O O O O Si O O O O O O O O O O Si Si Si O O Si O O Si O O O Si O O O Hf O O Hf O O O Hf O O Hf O Hf Hf O O O O Hf Hf Hf O O O Hf Hf O O O O O O O Hf Hf Hf Hf O O Hf Hf O O O O Hf O O Hf Hf O Hf O Hf O O O Hf O O O O O O Hf O O O O O O W O O W O O Y O O W O O O O O O O O W O O Y W O W O O O", "tags": "01001011111001110110111010011010100000000111001001101010000100000110111021211212122221222112111221122222221111111222111112112112121212122222121111111111111111111111111111111", "positions_angstrom": [[6.782, 2.084, 7.338], [10.014, 8.546, 10.344], [2.41, 1.189, 8.135], [6.141, 0.869, 5.098], [2.382, 9.334, 13.486], [6.708, 7.78, 6.367], [5.458, 7.015, 12.067], [10.033, 9.914, 14.182], [10.298, 4.989, 9.619], [6.38, 8.387, 11.645], [9.507, 3.124, 15.699], [4.824, 8.987, 5.219], [7.979, 6.825, 6.785], [5.47, 1.624, 12.137], [5.038, 5.844, 9.825], [1.126, 9.773, 14.505], [10.348, 5.186, 8.02], [2.369, 0.334, 9.565], [8.826, 7.563, 9.742], [9.706, 1.882, 7.741], [1.043, 0.307, 10.55], [6.712, 8.706, 13.191], [9.212, 6.058, 10.172], [5.014, 4.557, 7.535], [5.168, 0.648, 10.901], [10.426, 5.354, 6.405], [1.465, 5.712, 5.953], [8.885, 2.5, 10.734], [2.318, 9.293, 9.038], [2.702, 5.34, 8.231], [9.929, 3.481, 10.027], [10.083, 3.88, 5.848], [7.416, 3.229, 10.656], [9.359, 0.531, 8.575], [7.016, 2.098, 5.725], [4.957, 0.007, 5.826], [5.346, 5.989, 5.277], [6.513, 0.741, 8.195], [1.21, 9.049, 7.859], [5.143, 7.518, 5.886], [9.977, 2.309, 6.194], [7.485, 7.982, 10.566], [9.857, 9.997, 12.568], [0.539, 1.152, 16.759], [9.336, 6.486, 5.909], [7.905, 10.429, 8.214], [3.601, 0.784, 10.479], [2.366, 6.455, 7.104], [0.948, 1.643, 5.859], [5.438, 9.548, 11.072], [6.05, 1.127, 9.653], [7.331, 5.355, 6.974], [1.604, 8.785, 12.134], [8.602, 1.874, 5.385], [3.522, 3.808, 9.903], [1.222, 7.476, 7.649], [6.362, 3.542, 5.325], [3.753, 7.246, 6.75], [2.174, 0.802, 6.539], [4.84, 5.621, 11.435], [5.979, 4.816, 6.255], [10.334, 9.829, 8.134], [5.356, 10.391, 7.424], [4.13, 4.898, 8.852], [1.809, 9.721, 6.511], [3.442, 8.185, 14.001], [2.407, 4.388, 11.015], [3.577, 0.885, 5.719], [9.118, 1.03, 10.097], [6.556, 3.497, 16.548], [0.371, 9.522, 11.357], [8.545, 7.534, 8.104], [8.004, 5.974, 22.827], [5.888, 4.333, 20.246], [2.752, 7.093, 23.124], [2.682, 4.202, 19.989], [1.225, 6.719, 18.856], [9.754, 1.841, 23.125], [9.862, 9.234, 20.182], [8.002, 8.5, 22.635], [5.391, 8.916, 15.783], [4.502, 4.509, 24.224], [4.494, 3.253, 22.641], [6.252, 8.466, 24.587], [2.752, 1.844, 23.125], [8.419, 2.047, 18.069], [6.254, 7.092, 23.119], [4.501, 9.758, 24.222], [2.755, 5.659, 24.654], [6.949, 2.438, 14.213], [9.458, 6.489, 17.173], [0.999, 8.499, 22.638], [7.844, 8.973, 20.588], [7.876, 2.378, 19.964], [4.159, 4.975, 20.923], [6.255, 5.658, 24.648], [1.0, 3.25, 22.643], [5.844, 9.672, 20.735], [5.338, 7.654, 14.213], [6.253, 1.842, 23.124], [9.753, 3.214, 24.596], [2.75, 8.466, 24.593], [6.252, 0.406, 24.65], [2.753, 0.408, 24.652], [4.502, 0.727, 22.832], [8.002, 3.25, 22.64], [4.188, 0.91, 18.602], [9.768, 6.008, 19.217], [4.506, 8.177, 20.349], [1.042, 2.854, 20.462], [4.47, 0.746, 20.541], [5.208, 5.689, 14.8], [3.398, 10.533, 16.367], [1.002, 9.755, 24.222], [8.003, 9.754, 24.221], [9.753, 0.404, 24.652], [1.295, 9.458, 18.403], [3.039, 9.552, 20.466], [0.289, 4.26, 19.171], [7.89, 1.904, 15.874], [2.095, 2.851, 17.6], [8.003, 0.725, 22.834], [2.07, 4.938, 18.095], [2.186, 0.732, 17.902], [9.752, 8.463, 24.59], [1.201, 8.403, 20.143], [1.082, 4.754, 16.387], [8.004, 4.508, 24.22], [7.917, 7.307, 19.264], [9.752, 5.657, 24.65], [6.346, 0.712, 16.773], [1.003, 4.506, 24.227], [2.859, 1.872, 21.078], [6.252, 3.217, 24.592], [8.131, 4.702, 19.506], [1.003, 0.723, 22.832], [1.005, 5.972, 22.834], [2.751, 3.217, 24.597], [9.755, 7.091, 23.12], [4.494, 8.502, 22.638], [9.621, 2.303, 20.974], [4.502, 5.976, 22.833], [7.976, 0.318, 19.861], [10.022, 6.878, 20.955], [3.916, 4.878, 17.273], [6.632, 5.875, 19.316], [7.826, 4.786, 13.129], [1.615, 2.57, 14.616], [0.767, 2.936, 16.062], [4.952, 8.844, 18.415], [4.246, 3.13, 15.108], [3.496, 2.19, 13.116], [3.218, 0.159, 13.247], [2.053, 3.176, 11.95], [8.667, 7.743, 16.156], [6.117, 1.853, 20.961], [8.414, 9.127, 17.224], [1.199, 5.236, 10.366], [6.269, 7.127, 21.022], [0.908, 1.254, 19.417], [9.064, 0.417, 15.02], [4.671, 6.272, 19.43], [5.483, 4.304, 12.127], [4.997, 10.074, 17.055], [7.17, 7.172, 15.49], [3.276, 5.557, 11.81], [9.69, 10.647, 18.409], [5.094, 4.358, 16.0], [9.583, 8.359, 14.725], [7.13, 3.334, 12.576], [2.918, 6.941, 21.057], [6.389, 5.781, 17.621], [8.826, 2.37, 12.357]]}, "run_times": ["melt and quench of 2 cells with the learned potential PET-MAD, 64 runs (173 atoms): 2,105 to 6,368 s each on 4 vCPUs (AMD EPYC, Intel Xeon).", "r²SCAN relaxation, 128 runs (173 atoms): 142 to 796 s each on 16 vCPUs (AMD EPYC, Intel Xeon).", "HSE06 single point, 4 runs (173 atoms): 520 to 941 s each on 16 vCPUs (AMD EPYC, Intel Xeon)."]}